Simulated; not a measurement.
{"formula": "AcScAu2Ge2", "space_group": "P-3m1", "property": "band gap", "method": {"name": "HSE06, without phonons or spin–orbit coupling", "program": "dft", "known_error": "In our tests HSE06 closed several narrow gaps, of up to 0.3 eV, and an optical one of 0.75 eV. A zero can also be false where the real crystal has a lower symmetry."}, "values": {"band_gap_eV": 0.0, "band_gap_with_spin_orbit_eV": null}, "structure": {"cell": {"a": 4.432, "c": 7.779}, "sites": [["Ac", "1a", 0, 0, 0], ["Sc", "1b", 0, 0, 0.5], ["Au", "2d", "1/3", "2/3", 0.3144], ["Ge", "2d", "1/3", "2/3", 0.7309]], "relaxed_in": "r²SCAN", "starting_structure": "a calculated one from the Alexandria database"}, "ground_state": {"method": "r²SCAN", "program": "dft", "energy_above_hull_meV_per_atom": 22, "band_gap_eV": 0.0, "band_gap_with_spin_orbit_eV": 0.0, "magnetic_order": "none"}, "notes_on_the_results": {"notes": ["HSE06 with spin–orbit coupling wasn't run, since so plain a metal would have no gap with it either."]}, "run_times": {"this_property": ["HSE06 single point with band energies (6 atoms, 144 k-points, bands at 4 k-points): 57 s on 16 vCPUs (Intel Xeon)."]}}